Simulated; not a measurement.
{"formula": "BaSe", "space_group": "Fm-3m", "property": "surface energy and band edges", "of": {"face": "(2 1 0)", "termination": "BaSe, with BaSe at 1.48 Å beneath it as cut"}, "method": {"name": "r²SCAN+rVV10 on a slab, with HSE06 for the band edges that are marked so", "program": "dft", "known_error": "In our tests on ten faces, ionisation energies were on average 0.4 eV off in HSE06 and 0.8 in r²SCAN, and up to 1.1 and 1.7 too low (MgO), and seven faces' affinities 0.3 and 0.4 eV off on average, and up to 0.9 and 1.2; the surface energy is untested."}, "notes": ["The band edges are the crystal's own, and leave out the face's states in the gap.", "The cut breaks 12.3 Ba–Se (3.30 Å) bonds per nm², for the two new faces together.", "The slab is bare and stoichiometric. A learned potential (PET-OMat) chose its cut and starting positions, from which r²SCAN+rVV10 relaxed it, with its middle held. A reconstruction may have been missed.", "The remaining notes are on the crystal's structure and ground state.", "The gap in r²SCAN+rVV10 is typically 20 to 30% too narrow, by our tests."], "values": {"surface_energy_J_per_m2": 0.64, "ionisation_energy_eV": 4.63, "electron_affinity_eV": 2.33, "ionisation_energy_hse06_eV": 4.91, "electron_affinity_hse06_eV": 2.11, "gap_at_face_eV": 2.12, "filled_surface_states_above_valence_top_eV": 0.19, "tensile_surface_stress_averaged_over_directions_N_per_m": 0.3, "outer_atoms_move_out_from_slab_middle_A": {"Ba": -0.11, "Se": -0.05}}, "measured": ["Measured on BaSe (cubic, Fm-3m): electron affinity 0.95 eV (298 K).", "Measured on BaSe (cubic, Fm-3m): ionisation energy 4.7 eV (298 K, photoelectric threshold)."], "structure": {"cell": {"a": 6.609}, "sites": [["Ba", "4a", 0, 0, 0], ["Se", "4b", 0.5, 0.5, 0.5]], "relaxed_in": "r²SCAN+rVV10", "starting_structure": "a measured one from the Crystallography Open Database", "slab": {"atoms": 30, "thickness_A": 22.2, "surface_cell": {"a": 6.61, "b": 8.09, "gamma": 114.1}}}, "ground_state": {"method": "r²SCAN+rVV10", "program": "dft", "energy_above_hull_meV_per_atom": 0, "magnetic_order": "none"}, "notes_on_the_results": {"notes": ["Another cut of this face gives 0.66 J/m²."]}, "run_times": {"this_property": ["The learned potential PET-OMat, first guess at the structure, which DFT may not use (2 atoms): 13 s on 4 vCPUs (AMD EPYC).", "The learned potential PET-OMat, screening and relaxations of candidate slabs, 3 runs (at most 128 atoms): from 27 s (1 face) to 45 s (8 faces) on 16 vCPUs (AMD EPYC), summing to 1.7 min.", "r²SCAN+rVV10 relaxation in a fixed cell (10 atoms, 16 k-points, cell with vacuum, 4 steps): 18 s on 4 vCPUs (AMD EPYC).", "r²SCAN+rVV10 relaxation in a fixed cell, 9 runs (cell with vacuum): from 9 s (14 atoms, 16 k-points, 2 steps) to 72 s (60 atoms, 6 k-points, 4 steps) on 16 vCPUs (AMD EPYC), summing to 4.6 min.", "r²SCAN+rVV10 single point, 13 runs: from 6 s (2 atoms, 200 k-points) to 38 s (28 atoms, 4 k-points, cell with vacuum) on 4 vCPUs (AMD EPYC), summing to 3.6 min.", "r²SCAN+rVV10 single point, 7 runs (cell with vacuum): from 13 s (44 atoms, 2 k-points) to 60 s (60 atoms, 8 k-points) on 16 vCPUs (AMD EPYC), summing to 3.4 min.", "r²SCAN+rVV10 single point with band energies, 5 runs (cell with vacuum): from 18 s (14 atoms, 25 k-points, bands at 17 k-points) to 2.2 min (60 atoms, 8 k-points, bands at 14 k-points) on 16 vCPUs (AMD EPYC), summing to 4.4 min.", "r²SCAN+rVV10 single point with band energies (2 atoms, 5×5×5 k-mesh, bands at 1 k-point): 5 s on 4 vCPUs (AMD EPYC).", "HSE06 single point with band energies (2 atoms, 5×5×5 k-mesh, bands at 2 k-points): 8 s on 16 vCPUs (Intel Xeon).", "HSE06 single point, 4 runs (cell with vacuum): from 34 s (10 atoms, 9 k-points) to 11 min (28 atoms, 4 k-points) on 16 vCPUs (AMD EPYC), summing to 20 min.", "HSE06 single point (44 atoms, 2 k-points, cell with vacuum): 14 min on 32 vCPUs (AMD EPYC).", "Together these used 17 vCPU-hours.", "These runs were for 5 cuts of its faces together."]}}